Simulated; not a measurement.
{"material": "amorphous Hf₀.₇Ga₀.₃O₁.₈₅ on monolayer MoS₂", "family": "amorphous insulators on monolayer channels", "design": {"channel": "MoS2", "host": "Hf", "guest": "Ga", "share": 0.3, "nitrogen": 0}, "what": "one periodic stack of amorphous Hf₀.₇Ga₀.₃O₁.₈₅ and monolayer MoS₂, with two interfaces", "formula": "Ga12Hf28Mo12H8O78S24", "method": "A stack is periodic, with one perfect trigonal prismatic sheet of 12 formula units between the two faces of a film of the insulator. The film was melted and quenched alone by the learned potential PET-MAD, with every mass set to 25 u, and four hydrogens on each face, which extra anions balance (two H₂O in an oxide). Restraints kept it within 21 Å, the anions apart, and each hydrogen on an anion near its face. That potential, with D3's dispersion, laid the sheet on the film and set the stack's height. Then r²SCAN+rVV10 relaxed its atoms for up to about eight steps at Γ, and r²SCAN at one other k-point lined up the sheet and the film's middle by the potentials at their atoms. The insulator's edges are medians over 6 cells of the glass alone, which PET-MAD quenched and r²SCAN relaxed. They are from PBE0 with 1/ε∞ of exact exchange, in one snapshot of PET-MAD's zero-point and 300 K vibrations. The sheet is cut from the 2H crystal, as r²SCAN+rVV10 relaxes that. Its edges are the free sheet's in HSE06, each moved as spin–orbit coupling moves r²SCAN's. The code is our DFT code, but for the crystal, the spin–orbit shifts and the glass's ε∞, which are VASP's.", "check_against_measurements": {"summary": "This method failed its check, against 20 barriers for holes by photoemission on MoS₂ and WS₂ of one or more layers. A change of insulator was 1.31 eV off (root mean square), where 0.5 was allowed and predicting no change gives 1.28. The values were 1.0 eV off, and the worst, one each of TiO₂ and ZnO, 2.5 eV. Three changes of channel on silica were 0.95 eV off, against 0.57. Six conduction edges by internal photoemission were from 0.4 eV too low to 1.4 eV too high. These figures are from before hydrogen was tethered to the anions in the melt. The channel's gap, which the barrier for electrons subtracts, is unchecked, as are the density, the permittivity and the bonds.", "properties": {}}, "caveats": ["The barriers rest on the dipoles of the film's faces, which the potential and the assumed amount of hydrogen set, and the standard errors leave that out. The potential feels no long-range field, and nothing keeps a film unpolarised. So a stack's barriers are for the film's middle, between faces whose own can differ by 2 eV. An insulator that is grown on a sheet may meet it quite differently, and its screening of the sheet's gap isn't included.", "A stack has a gap if r²SCAN gives it over 0.3 eV at its one k-point. The others are averaged in, and the mean is unsound if they are the majority.", "By our own rule, a cell is partly crystallised if its cations' strongest Bragg peak is over half a perfect crystal's. Glassy ones have 0.15 to 0.4 of it, and some lie between.", "The hybrid's gaps of these glasses can miss those of real films by about 2 eV either way. Silica's is 9.9 eV against a measured 8.9 (Afanas'ev and Stesmans, 2000).", "The quick quench leaves defects in some films, such as molecules of water, or silicon with under four anions."], "against_photoemission": "This very pair wasn't compared. In the check's HfO₂ on multilayer MoS₂, the barrier for holes is 0.19 eV above the median of 2 series of measurements (whose values span 0.2 eV). This design may miss by another amount.", "this_stack": {"electron_barrier_ev": 1.641, "hole_barrier_ev": 2.239, "r2scan_gap_at_one_k_point_ev": 2.118}, "mean_of_all_stacks": {"electron_barrier_ev": 1.877, "hole_barrier_ev": 2.002, "percent_with_a_gap": 100.0}, "partly_crystallised": false, "strongest_bragg_peak_of_the_cations": 0.319, "closest_pair_across_without_hydrogen": {"atoms": "S–O", "angstrom": 3.02}, "hydrogens_on_no_anion": 0, "oxygens_with_two_or_more_hydrogens": 0, "quench_ps": 14.4, "structure_from_learned_potential": {"lattice_angstrom": [[11.0, 0.0, 0.0], [-5.5, 9.526, 0.0], [0.0, 0.0, 24.649]], "sites_fractional": [["Mo", 0.1674, 0.6578, 0.0577], ["S", 0.8357, 0.325, 0.9947], ["S", 0.8353, 0.3258, 0.1208], ["Mo", 0.3351, 0.9906, 0.0586], ["S", 0.0022, 0.6585, 0.9945], ["S", 0.0016, 0.6577, 0.1209], ["Mo", 0.1676, 0.1564, 0.0587], ["S", 0.8362, 0.8254, 0.9945], ["S", 0.8351, 0.825, 0.1208], ["Mo", 0.3346, 0.4914, 0.0582], ["S", 0.0028, 0.1583, 0.9949], ["S", 0.0011, 0.158, 0.1211], ["Mo", 0.5013, 0.8239, 0.0575], ["S", 0.1686, 0.492, 0.9949], ["S", 0.1679, 0.492, 0.1211], ["Mo", 0.5027, 0.3245, 0.0582], ["S", 0.1692, 0.9904, 0.9959], ["S", 0.1681, 0.9903, 0.1218], ["Mo", 0.6688, 0.6587, 0.0576], ["S", 0.3347, 0.3231, 0.9965], ["S", 0.3354, 0.3247, 0.1214], ["Mo", 0.8361, 0.9913, 0.0576], ["S", 0.5004, 0.6564, 0.9948], ["S", 0.5022, 0.6586, 0.1209], ["Mo", 0.669, 0.1584, 0.0579], ["S", 0.3346, 0.8247, 0.9948], ["S", 0.3343, 0.8232, 0.1209], ["Mo", 0.8362, 0.4921, 0.0575], ["S", 0.5018, 0.157, 0.9953], ["S", 0.5023, 0.1592, 0.1211], ["Mo", 0.0016, 0.8238, 0.0582], ["S", 0.6687, 0.4915, 0.9948], ["S", 0.6698, 0.4927, 0.1206], ["Mo", 0.0019, 0.3248, 0.0579], ["S", 0.669, 0.9914, 0.9946], ["S", 0.6693, 0.9911, 0.1199], ["O", 0.2033, 0.4329, 0.4451], ["O", 0.5033, 0.5651, 0.5633], ["O", 0.9576, 0.3329, 0.7508], ["O", 0.7298, 0.8011, 0.4975], ["O", 0.1104, 0.6992, 0.3171], ["Hf", 0.1299, 0.306, 0.6206], ["Hf", 0.9131, 0.9934, 0.5255], ["Ga", 0.7729, 0.215, 0.3691], ["O", 0.1925, 0.9094, 0.3976], ["Hf", 0.9238, 0.4563, 0.6982], ["O", 0.9197, 0.7116, 0.3859], ["Ga", 0.0334, 0.6132, 0.805], ["O", 0.9687, 0.1462, 0.472], ["O", 0.8501, 0.3571, 0.5368], ["O", 0.8333, 0.7424, 0.8398], ["Hf", 0.3808, 0.4049, 0.7378], ["O", 0.6228, 0.9742, 0.6611], ["O", 0.6226, 0.7828, 0.8772], ["Ga", 0.5372, 0.7028, 0.8151], ["O", 0.8433, 0.6069, 0.4896], ["O", 0.8094, 0.7732, 0.7259], ["O", 0.5081, 0.0275, 0.4977], ["O", 0.4853, 0.1256, 0.3703], ["Hf", 0.1093, 0.8924, 0.5952], ["O", 0.1368, 0.9553, 0.6692], ["O", 0.1418, 0.0648, 0.8797], ["O", 0.2069, 0.3437, 0.7932], ["O", 0.3659, 0.2317, 0.7771], ["Hf", 0.0003, 0.3712, 0.4662], ["O", 0.0941, 0.0696, 0.3616], ["O", 0.2535, 0.7485, 0.4377], ["O", 0.3836, 0.3474, 0.3623], ["O", 0.2643, 0.3985, 0.8931], ["O", 0.9041, 0.0586, 0.817], ["Hf", 0.998, 0.9319, 0.8303], ["Hf", 0.8917, 0.5543, 0.5667], ["O", 0.3335, 0.1172, 0.4512], ["O", 0.7314, 0.0053, 0.5499], ["O", 0.6429, 0.7388, 0.6476], ["Hf", 0.2243, 0.6804, 0.5886], ["Hf", 0.4505, 0.9846, 0.6486], ["Ga", 0.786, 0.6965, 0.6568], ["O", 0.4086, 0.4045, 0.4771], ["Hf", 0.2691, 0.0525, 0.7286], ["O", 0.4673, 0.289, 0.8862], ["O", 0.0873, 0.7311, 0.5368], ["O", 0.6704, 0.0588, 0.3265], ["O", 0.1868, 0.2631, 0.692], ["O", 0.5697, 0.9203, 0.4265], ["Hf", 0.2903, 0.2545, 0.8566], ["O", 0.4578, 0.2314, 0.5621], ["O", 0.3466, 0.6453, 0.8134], ["O", 0.5643, 0.8239, 0.7573], ["O", 0.3575, 0.9294, 0.73], ["O", 0.863, 0.5453, 0.7673], ["O", 0.4005, 0.8543, 0.3447], ["O", 0.2981, 0.9028, 0.5914], ["Hf", 0.0131, 0.1918, 0.749], ["O", 0.8082, 0.9238, 0.3849], ["Ga", 0.2313, 0.6826, 0.362], ["Hf", 0.0619, 0.7506, 0.4526], ["O", 0.0926, 0.0393, 0.7653], ["O", 0.4876, 0.4277, 0.6666], ["O", 0.7742, 0.3805, 0.3416], ["O", 0.9548, 0.2572, 0.3804], ["Hf", 0.7796, 0.4824, 0.4167], ["Hf", 0.3169, 0.5175, 0.5178], ["O", 0.3928, 0.7373, 0.5409], ["O", 0.5075, 0.008, 0.2252], ["Ga", 0.4639, 0.5842, 0.6365], ["O", 0.2756, 0.0231, 0.3006], ["Hf", 0.7902, 0.1394, 0.6259], ["Hf", 0.5725, 0.8573, 0.5025], ["Hf", 0.3946, 0.5144, 0.3965], ["O", 0.9518, 0.8333, 0.2644], ["Hf", 0.3371, 0.7257, 0.7359], ["Ga", 0.8125, 0.7829, 0.4257], ["O", 0.2171, 0.3118, 0.5486], ["O", 0.7824, 0.5259, 0.657], ["O", 0.3547, 0.765, 0.6551], ["O", 0.8969, 0.7611, 0.5948], ["Hf", 0.458, 0.0178, 0.2992], ["Hf", 0.6141, 0.5497, 0.5013], ["O", 0.6638, 0.5932, 0.4171], ["O", 0.6156, 0.3703, 0.4663], ["O", 0.8601, 0.0609, 0.6968], ["O", 0.2747, 0.5204, 0.6094], ["Hf", 0.6368, 0.2338, 0.5157], ["O", 0.1275, 0.0417, 0.548], ["Hf", 0.3994, 0.9604, 0.4269], ["O", 0.111, 0.8124, 0.8213], ["O", 0.9626, 0.1229, 0.5939], ["Ga", 0.9696, 0.1024, 0.3962], ["O", 0.1211, 0.5059, 0.5299], ["Hf", 0.3106, 0.211, 0.5156], ["O", 0.9868, 0.5323, 0.4311], ["Hf", 0.0691, 0.8506, 0.3251], ["O", 0.7662, 0.2704, 0.4407], ["O", 0.3746, 0.571, 0.7076], ["O", 0.9746, 0.3348, 0.6433], ["O", 0.0664, 0.5226, 0.8578], ["O", 0.9789, 0.8866, 0.4686], ["O", 0.035, 0.5982, 0.6299], ["O", 0.1267, 0.6202, 0.74], ["Ga", 0.6314, 0.89, 0.3616], ["Hf", 0.5945, 0.3288, 0.6358], ["Ga", 0.2032, 0.482, 0.8457], ["O", 0.4791, 0.6509, 0.4632], ["O", 0.5589, 0.551, 0.7851], ["O", 0.6782, 0.452, 0.565], ["Ga", 0.7577, 0.633, 0.7798], ["O", 0.5505, 0.7031, 0.3417], ["Hf", 0.3012, 0.147, 0.371], ["O", 0.2787, 0.5537, 0.3482], ["O", 0.6153, 0.1536, 0.5962], ["O", 0.4275, 0.1531, 0.6728], ["Ga", 0.7003, 0.8777, 0.7045], ["O", 0.7359, 0.2864, 0.6766], ["H", 0.8489, 0.435, 0.3161], ["H", 0.5742, 0.0144, 0.1986], ["H", 0.4741, 0.6833, 0.3169], ["H", 0.9079, 0.8323, 0.2309], ["H", 0.5328, 0.3558, 0.9116], ["H", 0.6985, 0.7625, 0.8809], ["H", 0.8218, 0.0485, 0.835], ["H", 0.1796, 0.8365, 0.8497]]}, "structure_after_r2scan": {"lattice_angstrom": [[11.0, 0.0, 0.0], [-5.5, 9.526, 0.0], [0.0, 0.0, 24.649]], "sites_fractional": [["Mo", 0.1276, 0.6077, 0.0563], ["S", 0.7947, 0.2751, 0.9928], ["S", 0.7945, 0.2745, 0.1198], ["Mo", 0.2947, 0.9411, 0.0564], ["S", 0.9613, 0.608, 0.9929], ["S", 0.9615, 0.6077, 0.1201], ["Mo", 0.1276, 0.1072, 0.0563], ["S", 0.7952, 0.7746, 0.9929], ["S", 0.7946, 0.7752, 0.1197], ["Mo", 0.2943, 0.4412, 0.0563], ["S", 0.9618, 0.1083, 0.9925], ["S", 0.9613, 0.1078, 0.1195], ["Mo", 0.4608, 0.774, 0.0558], ["S", 0.1276, 0.4414, 0.993], ["S", 0.1276, 0.441, 0.1197], ["Mo", 0.4609, 0.2744, 0.0562], ["S", 0.1275, 0.9399, 0.9932], ["S", 0.1282, 0.941, 0.1199], ["Mo", 0.6275, 0.6087, 0.0563], ["S", 0.2938, 0.2737, 0.9935], ["S", 0.2943, 0.2742, 0.1197], ["Mo", 0.7953, 0.9417, 0.0558], ["S", 0.4605, 0.6072, 0.9926], ["S", 0.4607, 0.6081, 0.1196], ["Mo", 0.6276, 0.1086, 0.0562], ["S", 0.294, 0.7742, 0.9926], ["S", 0.2946, 0.7742, 0.1195], ["Mo", 0.7953, 0.4417, 0.0566], ["S", 0.4607, 0.1078, 0.9927], ["S", 0.4609, 0.1088, 0.1194], ["Mo", 0.9613, 0.774, 0.0567], ["S", 0.6289, 0.4424, 0.9936], ["S", 0.6277, 0.4416, 0.1196], ["Mo", 0.9611, 0.2745, 0.0563], ["S", 0.628, 0.9421, 0.9927], ["S", 0.6284, 0.941, 0.1184], ["O", 0.2135, 0.4366, 0.4493], ["O", 0.5221, 0.578, 0.565], ["O", 0.9746, 0.3649, 0.7439], ["O", 0.7382, 0.8013, 0.4983], ["O", 0.1249, 0.7059, 0.3211], ["Hf", 0.1315, 0.3377, 0.6181], ["Hf", 0.9232, 0.9886, 0.5323], ["Ga", 0.7816, 0.2195, 0.3652], ["O", 0.2064, 0.9196, 0.4], ["Hf", 0.9266, 0.4877, 0.6982], ["O", 0.9303, 0.7157, 0.3876], ["Ga", 0.0513, 0.6442, 0.8043], ["O", 0.9785, 0.1431, 0.4729], ["O", 0.8615, 0.3264, 0.5281], ["O", 0.8428, 0.7692, 0.8367], ["Hf", 0.3887, 0.4306, 0.7382], ["O", 0.6354, 0.0013, 0.6649], ["O", 0.6272, 0.79, 0.8818], ["Ga", 0.5506, 0.7241, 0.817], ["O", 0.8652, 0.6073, 0.4903], ["O", 0.8251, 0.8115, 0.7259], ["O", 0.5183, 0.0333, 0.4997], ["O", 0.4934, 0.1275, 0.3698], ["Hf", 0.1165, 0.8989, 0.5972], ["O", 0.1532, 0.9647, 0.6707], ["O", 0.146, 0.0857, 0.8779], ["O", 0.2146, 0.3679, 0.7936], ["O", 0.3741, 0.2573, 0.7765], ["Hf", 0.0044, 0.3564, 0.461], ["O", 0.1033, 0.0701, 0.3621], ["O", 0.2664, 0.7557, 0.4398], ["O", 0.3966, 0.3519, 0.3648], ["O", 0.2813, 0.4234, 0.8927], ["O", 0.9125, 0.0877, 0.8151], ["Hf", 0.0046, 0.9587, 0.8267], ["Hf", 0.9409, 0.5325, 0.5552], ["O", 0.3496, 0.1321, 0.453], ["O", 0.7405, 0.0046, 0.5534], ["O", 0.6487, 0.7651, 0.6491], ["Hf", 0.2502, 0.7115, 0.5921], ["Hf", 0.4652, 0.0134, 0.6507], ["Ga", 0.8011, 0.7358, 0.655], ["O", 0.4271, 0.4215, 0.4794], ["Hf", 0.2828, 0.0745, 0.7298], ["O", 0.47, 0.294, 0.8856], ["O", 0.1068, 0.7467, 0.5362], ["O", 0.6786, 0.0612, 0.3243], ["O", 0.1899, 0.2987, 0.6893], ["O", 0.5884, 0.9364, 0.4271], ["Hf", 0.2991, 0.2742, 0.8565], ["O", 0.4816, 0.2641, 0.5612], ["O", 0.3603, 0.6697, 0.8149], ["O", 0.5808, 0.8517, 0.7613], ["O", 0.377, 0.9575, 0.7328], ["O", 0.8802, 0.5762, 0.7684], ["O", 0.4128, 0.8575, 0.348], ["O", 0.3161, 0.9271, 0.5918], ["Hf", 0.026, 0.2209, 0.7476], ["O", 0.8151, 0.9233, 0.3849], ["Ga", 0.2434, 0.6843, 0.3656], ["Hf", 0.0748, 0.7577, 0.4532], ["O", 0.1042, 0.0686, 0.7624], ["O", 0.4898, 0.4468, 0.6671], ["O", 0.7915, 0.3902, 0.3393], ["O", 0.9611, 0.2533, 0.3815], ["Hf", 0.7935, 0.4854, 0.4169], ["Hf", 0.3309, 0.5331, 0.5193], ["O", 0.4055, 0.7515, 0.5414], ["O", 0.4943, 0.9687, 0.2273], ["Ga", 0.4773, 0.6054, 0.6384], ["O", 0.2837, 0.0238, 0.3016], ["Hf", 0.8022, 0.149, 0.6221], ["Hf", 0.5858, 0.8638, 0.5022], ["Hf", 0.412, 0.5209, 0.3995], ["O", 0.9586, 0.8282, 0.2667], ["Hf", 0.3532, 0.7536, 0.7388], ["Ga", 0.822, 0.7867, 0.4275], ["O", 0.2374, 0.3322, 0.5527], ["O", 0.7773, 0.563, 0.6684], ["O", 0.3729, 0.7935, 0.6575], ["O", 0.907, 0.8324, 0.5941], ["Hf", 0.4628, 0.0131, 0.2992], ["Hf", 0.6364, 0.5529, 0.5067], ["O", 0.6745, 0.597, 0.4219], ["O", 0.6335, 0.3801, 0.47], ["O", 0.876, 0.0897, 0.694], ["O", 0.2921, 0.5473, 0.6104], ["Hf", 0.6449, 0.237, 0.5176], ["O", 0.1449, 0.0535, 0.5499], ["Hf", 0.412, 0.9689, 0.4282], ["O", 0.1265, 0.8455, 0.818], ["O", 0.9799, 0.1479, 0.5915], ["Ga", 0.9767, 0.0967, 0.3987], ["O", 0.1217, 0.5129, 0.5358], ["Hf", 0.3229, 0.2254, 0.5179], ["O", 0.0001, 0.5322, 0.4327], ["Hf", 0.0808, 0.8555, 0.3267], ["O", 0.769, 0.2757, 0.4345], ["O", 0.3864, 0.5987, 0.7091], ["O", 0.9645, 0.3637, 0.6322], ["O", 0.0807, 0.5499, 0.8569], ["O", 0.9887, 0.8901, 0.4703], ["O", 0.0423, 0.6326, 0.6274], ["O", 0.1432, 0.653, 0.7393], ["Ga", 0.6391, 0.8944, 0.362], ["Hf", 0.6122, 0.3623, 0.6392], ["Ga", 0.2161, 0.5063, 0.8467], ["O", 0.483, 0.6655, 0.4623], ["O", 0.5706, 0.5753, 0.7833], ["O", 0.7298, 0.4606, 0.5693], ["Ga", 0.77, 0.6604, 0.7758], ["O", 0.5619, 0.7063, 0.3434], ["Hf", 0.3122, 0.1512, 0.3722], ["O", 0.289, 0.5537, 0.3524], ["O", 0.6313, 0.1744, 0.5986], ["O", 0.437, 0.1782, 0.6732], ["Ga", 0.7116, 0.9052, 0.7066], ["O", 0.7381, 0.3214, 0.6839], ["H", 0.8598, 0.4456, 0.3118], ["H", 0.5471, 0.9637, 0.1971], ["H", 0.4883, 0.683, 0.3168], ["H", 0.9062, 0.8294, 0.236], ["H", 0.5556, 0.3565, 0.904], ["H", 0.7069, 0.775, 0.884], ["H", 0.8268, 0.0743, 0.8312], ["H", 0.192, 0.8738, 0.848]]}, "definitions": "The barrier for holes is the channel's valence edge less the insulator's, and that for electrons is the insulator's conduction edge less the channel's. By our own rule, the glass's valence edge passes over one filled level for every 20 anions, which in oxides usually puts it 0.2 to 0.7 eV under the highest, and with nitrogen can put it further. Its conduction edge passes over up to as many empty levels that are spread over fewer than ten atoms.", "run_times": ["r²SCAN and HSE06 on the channel in our DFT code, 2 runs (3 to 12 atoms): 8 to 30 s each on 16 vCPUs (AMD EPYC, Intel Xeon).", "melt, quench and vibrations of the glass with PET-MAD, 6 runs (114 atoms): 1,248 to 3,515 s each on 4 vCPUs (AMD EPYC, Intel Xeon).", "r²SCAN relaxation of the glass in our DFT code, 6 runs (114 atoms): 141 to 385 s each on 16 vCPUs (AMD EPYC).", "levels of the glass in our DFT code, once with HSE06 and twice with dielectric-dependent PBE0, 6 runs (114 atoms): 635 to 1,113 s each on 16 vCPUs (AMD EPYC, Intel Xeon).", "melt and quench of the film with PET-MAD, 16 runs (126 atoms): 1,435 to 2,856 s each on 4 vCPUs (AMD EPYC, Intel Xeon).", "relaxation of the sheet on the film with PET-MAD and D3, 16 runs (162 atoms): 470 to 765 s each on 4 vCPUs (AMD EPYC).", "r²SCAN+rVV10 relaxation of the stack in our DFT code, 16 runs (162 atoms): 79 to 251 s each on 16 vCPUs (AMD EPYC, Intel Xeon)."]}